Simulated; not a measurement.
{"formula": "Mo2Ni5Pt5", "space_group": "C2/m", "property": "plasma frequency and Fermi velocity", "method": {"name": "r²SCAN", "program": "The DFT code and BoltzTraP2 26.3.1", "known_error": "In our tests on 28 metals, its plasma frequencies missed the measured ones by 13% in the median and were mostly too high, most of all in the magnets Fe and FeSn, at 1.7 and 2.6 times the measured."}, "notes": ["BoltzTraP2 interpolated the bands from 3961 irreducible k-points. The sums over the Fermi surface are at 300 K, without spin–orbit coupling. The plasma frequency is Drude's, unscreened. All electrons are taken to have one mean free path λ, which isn't calculated. Correlations that make electrons heavier are left out.", "These are the figures of the magnetic order that is given, and can change much with that order."], "caution": "The crystal's structure or ground state is in some doubt; see the notes after the results.", "values": {"plasma_frequency_eV": 2.48, "rms_fermi_velocity_1e5_m_per_s": 1.94, "resistivity_times_mean_free_path_1e-16_ohm_m2": 17.6, "lowest_plasma_frequency_eV": 2.19, "highest_plasma_frequency_eV": 2.64, "resistivity_times_mean_free_path_along_best_axis_1e-16_ohm_m2": 15.9, "resistivity_times_mean_free_path_along_worst_axis_1e-16_ohm_m2": 21.9}, "structure": {"cell": {"a": 11.204, "b": 3.729, "c": 8.505, "beta": 115.48}, "sites": [["Mo", "4i", 0.0867, 0, 0.7504], ["Ni", "2a", 0, 0, 0], ["Ni", "4i", 0.1664, 0, 0.5048], ["Ni", "4i", 0.2609, 0, 0.2616], ["Pt", "2d", 0, 0.5, 0.5], ["Pt", "4i", 0.3362, 0, 0.0014], ["Pt", "4i", 0.4106, 0, 0.7436]], "relaxed_in": "r²SCAN", "starting_structure": "a calculated one from the Alexandria database"}, "ground_state": {"method": "r²SCAN", "program": "dft", "energy_above_hull_meV_per_atom": 75, "magnetic_order": "antiferromagnetic", "kind_of_order_is_decided_in_this_method": false}, "notes_on_the_results": {"notes": ["The plasma frequency is 2.64 eV along b, 2.59 at 14° from a and 2.19 at 14° from the normal to the ab plane, with a root mean square of 2.48. On their own k-mesh, these sums have 0.84 states per eV and atom at the Fermi level.", "The resistivity times λ is 15.9 × 10⁻¹⁶ Ω m² along b, 16.1 at 12° from a and 21.9 at 12° from the normal to the ab plane, with a harmonic mean of 17.6.", "The remaining notes are on the crystal's structure and ground state.", "The magnetic order is undecided, since the lowest states are too close to rank with confidence. DFT often gives a metal weak moments that the real one lacks, so this one's may not be real."]}, "run_times": {"this_property": ["r²SCAN single point with band energies, 37 runs (24 atoms, 320 k-points, spin-polarised): from 90 s (bands at 165 k-points) to 6.6 min (bands at 160 k-points) on 16 vCPUs, summing to 1.8 h.", "BoltzTraP2, band interpolation and Boltzmann transport, 4 runs (24 atoms, 38 bands): from 5 s (202 irreducible k-points) to 18 s (1,499 irreducible k-points) on 4 vCPUs (AMD EPYC), summing to 35 s.", "BoltzTraP2, band interpolation and Boltzmann transport (24 atoms, 38 bands, 3,961 irreducible k-points): 68 s on 32 vCPUs (AMD EPYC).", "Together these used 30 vCPU-hours."]}}